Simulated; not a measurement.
{"step": "H2* + O* → OH* + H*", "covered_by": "O*, 8 in the cell, or 7.9 a nm²", "face": "Ru(0001)", "about": "Part of a network of reactions for the thermal atomic layer deposition of Ru on itself. The slab was cut from the crystal at rev-vdW-DF2's lattice (a = 2.711, c = 4.276 Å), and is 6.4 Å thick, with its lowest 50% of atoms held. In rev-vdW-DF2's tests of this slab with Cl, CO and an adatom, a finer k-mesh than the energies' moved an energy of adsorption by up to 0.01 eV (0.5%), a wider cell (where the site was the same) by 0.01 eV (0.6%), and more held layers by 0.07 eV (3.3%), where the percentages are of those energies' mean size.", "method": "Plane-wave PAW DFT in our DFT code. rev-vdW-DF2 made the structures and vibrations, from starts that learned potentials proposed, and r²SCAN+rVV10, optB88-vdW and RPBE are single points on those structures. optB88-vdW is close kin to rev-vdW-DF2, so their agreement shows little. RPBE has no dispersion, so it binds large fragments too weakly, to the slab and to each other. A star marks what is adsorbed. Energies are electronic, with no zero-point energy unless they say so. PET-MAD ran with D3 dispersion. The slab is Ru64, with its lowest 32 atoms held, in a cell of 1.02 nm² by 22.5 Å, with a dipole correction. Its k-mesh is 2×2 shifted for structures and 3×3 shifted for energies, which are extrapolated from a Gaussian smearing of 0.2 eV. Each energy had a search for lower electronic states. rev-vdW-DF2's also tested for a magnet, and the other methods have spin only where it found one. In a bond or a structure the slab's atoms are marked (s) and the layer's (l), and z is from the slab's highest atom under the layer alone. Atoms count as bonded within 1.22 times the sum of their covalent radii plus 0.1 Å, and hollows of different stacking aren't told apart. Wavenumbers are with the slab held still, so by the reduced mass the stretch of a bond to one of its atoms is too low, by up to about half where that atom is much the lighter. The layer is held still too, so the stretch of a heavy atom's bond to one of its light atoms can be several times too low. The layer's copies are spectators, and whatever the equation names is added to them. Every structure has that same count, which stay whole on the slab but are arranged anew, and its energy is taken against the layer alone, as its own search arranged it, which needn't be the lowest way. What is added can squeeze the spectators into the rest of a small cell, which can cost more than on a wide face at this coverage. Only a metal atom that is added, bare or in a complex, may bond to spectators, and not if one of its ligands is their like. Any other bond to one counts as another species, and so as another step. Whether such a layer would form, or last at a process's temperature, isn't tested here. Each reactant and product is at its lowest found, in a cell of its own with the whole layer. But H2* was sought by landing the free molecule, so a lower form may lie behind a barrier. A path may pass through such a form, and the values still count from the given one.", "the_layer_alone_in_rev-vdW-DF2": {"copies_by_their_bonds": {"O to 3 Ru": 8}}, "search": "The learned potential PET-MAD began 18 scans and 40 guesses with the bonds half made, tried tops in 80 further arrangements of the spectators, and refined the lowest. DFT tried 3 of its lowest paths, and a lower one may exist. Moves between sites, of the spectators too, are taken to be faster than the step.", "known_errors": ["Against 15 barriers of small molecules on Ru, Rh, Ir and NiAl, derived from measurements (three are those of functionals that match molecular beams, one of them RPBE), the mean absolute error was 0.41 eV (46% of the mean size) in rev-vdW-DF2, 0.50 (55%) in r²SCAN+rVV10, 0.35 (39%) in optB88-vdW and 0.16 (18%) in RPBE. On average rev-vdW-DF2 put the 7 from the gas 0.56 eV (77%) too low, the 5 splittings on the surface 0.29 eV (31%) too low and the 3 recombinations 0.28 eV (22%) too high. In rev-vdW-DF2, 29 differences between them of over 0.2 eV (0.87 on average) were 58% off, and 86% had the right sign. So rev-vdW-DF2 missed our pass mark (0.2 eV and 25%, with differences under 50% off and 85% right in sign). RPBE met it. Trends between faces are barely tested. No measured case had a halogen, a precursor or a large ligand, or was on Mo or a silicide.", "That check is of clean faces. Among spectators only two values were checked, water's binding among O on Ru and CO's barrier to burning among O on Rh (with 0.44 of a layer, against the measured 0.5), and the mean absolute error was 0.18 eV (20% of the mean size) in rev-vdW-DF2, 0.33 (37%) in r²SCAN+rVV10, 0.18 (21%) in optB88-vdW and 0.27 (30%) in RPBE. These are too few for a pass.", "A lower arrangement may exist. A fragment that is no step's reactant has seldom had such a start.", "Of 161 random states and tops on covered faces, a search twice as long from another seed found one lower by over 0.1 eV for 29 (18%), by 1.12 eV at most, and only a higher one for 25. It found one for 1 of the 2 that had none.", "In 14 random cases with no spin in the narrower cells, VASP's r²SCAN+rVV10 gave the saddles' heights over their two ends within 0.008 eV of this program's on average (1.0% of their mean size), and 0.04 eV at worst."], "outcome": "The top is a saddle that was converged on DFT's forces, with a negative curvature along its mode. DFT relaxations from its two sides gave the structures before and after it. Those could stop at 0.05 eV/Å, so either may be a shelf and no true minimum.", "top_above_the_reactants_eV": {"covered": {"rev-vdW-DF2": 0.71, "r²SCAN+rVV10": 0.75, "optB88-vdW": 0.71, "RPBE": 0.76, "range": "0.05 eV, 7% of their mean size (0.04 eV without RPBE)"}, "clean": {"rev-vdW-DF2": 1.13, "r²SCAN+rVV10": 1.28, "optB88-vdW": 1.12, "RPBE": 1.08}}, "top_above_the_products_eV": {"covered": {"rev-vdW-DF2": 0.9, "r²SCAN+rVV10": 1.0, "optB88-vdW": 0.87, "RPBE": 0.93, "range": "0.13 eV, 14% of their mean size (0.13 eV without RPBE)"}, "clean": {"rev-vdW-DF2": 1.12, "r²SCAN+rVV10": 1.24, "optB88-vdW": 1.09, "RPBE": 1.07}}, "reaction_energy_eV": {"covered": {"rev-vdW-DF2": -0.19, "r²SCAN+rVV10": -0.25, "optB88-vdW": -0.16, "RPBE": -0.17, "range": "0.09 eV, 47% of their mean size (0.09 eV without RPBE)", "signs": "agree"}, "clean": {"rev-vdW-DF2": 0.02, "r²SCAN+rVV10": 0.04, "optB88-vdW": 0.03, "RPBE": 0.01}}, "rise_of_the_top_from_the_clean_face_eV": {"rev-vdW-DF2": 0.69, "r²SCAN+rVV10": 0.69, "optB88-vdW": 0.72, "RPBE": 0.75, "range": "0.06 eV, 8% of their mean size (0.03 eV without RPBE)", "signs": "agree"}, "rates": {"about": "By transition-state theory, at kT/h over the highest in free energy of the top and the two sides, with no tunnelling, diffusion or count of equivalent paths. Where two fragments meet, a constant is per site, and is to be multiplied by both coverages. The adsorbate's atoms vibrate harmonically on a rigid slab, with imaginary modes and those under 50 cm⁻¹ raised to that, which understates the entropy of what is loosely bound. They leave out the layer's own vibrations and the entropy of its arrangements.", "°C": [200, 300, 400], "forward": {"rev-vdW-DF2_zero_point_change_to_the_top_eV": -0.06, "rev-vdW-DF2_prefactor_over_the_top_at_300_°C_per_s": "4.0e+12", "log10_rate_constant_per_s": {"rev-vdW-DF2": [5.7, 6.9, 7.8], "r²SCAN+rVV10": [5.3, 6.6, 7.5], "optB88-vdW": [5.7, 6.9, 7.7], "RPBE": [5.2, 6.5, 7.4], "range": [0.5, 0.4, 0.4], "range_without_RPBE": [0.4, 0.3, 0.3]}}, "backward": {"rev-vdW-DF2_zero_point_change_to_the_top_eV": -0.09, "rev-vdW-DF2_prefactor_over_the_top_at_300_°C_per_s": "4.2e+12", "log10_rate_constant_per_s": {"rev-vdW-DF2": [4.0, 5.5, 6.6], "r²SCAN+rVV10": [3.0, 4.7, 5.9], "optB88-vdW": [4.3, 5.7, 6.8], "RPBE": [3.7, 5.3, 6.4], "range": [1.3, 1.0, 0.9], "range_without_RPBE": [1.3, 1.0, 0.9]}}}, "in_rev-vdW-DF2": {"apart": {"H2*": "H to 1 Ru (×2)", "O*": "O to 3 Ru", "H*": "H to 3 Ru", "OH*": "O to 3 Ru"}, "along_the_path": {"before": {"eV_against_the_top_on_the_structures_mesh": -0.78, "parting_H1–H2_Å": 0.83, "forming_H1–O3_Å": 2.69, "bonded": "H to 1 Ru (×2); O to 3 Ru"}, "top": {"eV_against_the_top_on_the_structures_mesh": 0.0, "parting_H1–H2_Å": 0.97, "forming_H1–O3_Å": 1.38, "bonded": "H to 1 Ru; O to 2 Ru"}, "after": {"eV_against_the_top_on_the_structures_mesh": -0.78, "parting_H1–H2_Å": 3.21, "forming_H1–O3_Å": 0.98, "bonded": "H to 1 Ru; O to 3 Ru"}}, "at_the_top": {"bonds_to_the_slab_Å": {"H2–Ru(s)": [1.8], "O3–Ru(s)": [2.02, 2.02]}, "own_bonds_Å": {"H1–H2": 0.97}, "bader_charge_e": -0.7, "bader_charges_e": {"H1": 0.33, "H2": -0.21, "O3": -0.82}, "work_function_eV": {"the_layer_alone": 6.06, "with_it": 6.16}, "wavenumbers_cm-1": "1190i 205 366 490 552 831 1010 1436 1617", "to_the_nearest_spectators_Å": ["O3–O(l) 2.88", "O3–O(l) 2.88", "H2–O(l) 3.36"], "structure_Å": "H1 0.00 0.00 1.68; H2 0.01 0.97 1.66; O3 -0.01 -1.37 1.51; Ru(s) -0.02 1.23 -0.11; Ru(s) -1.28 -1.16 -0.04; Ru(s) 1.28 -1.19 -0.04; O(l) -2.64 -0.25 1.14; O(l) 2.64 -0.29 1.14; O(l) -0.03 4.30 1.18"}}, "doubts": ["Some of these results are doubtful; see the notes after them."], "notes_on_the_results": {"doubts": ["On PET-MAD 9 of 40 starts of H2* on the clean face broke up, so it may split as it lands. Its state is only the lowest that stayed whole."]}, "run_times": ["a search for a fragment's layers with the learned potential PET-MAD (82 atoms): 707 s on 16 vCPUs (AMD EPYC).", "anneals by molecular dynamics, and relaxations with a learned potential, and not DFT (72 atoms): 100 s on one shared H100.", "relaxations with a learned potential, and not DFT (72 atoms): 1 s on one shared H100.", "rev-vdW-DF2 relaxation of a slab in our DFT code, 4 runs (72 atoms): 32 to 37 s each on 16 vCPUs (AMD EPYC).", "rev-vdW-DF2 single point on a slab in our DFT code, with a search for lower electronic states, 3 runs (72 to 75 atoms): 19 to 291 s each on 16 vCPUs (AMD EPYC).", "a search for a fragment's poses with the learned potential PET-MAD (66 atoms): 158 s on 16 vCPUs (AMD EPYC).", "a search for a step's saddles with the learned potential PET-MAD, 2 runs (67 to 75 atoms): 769 to 926 s each on 16 vCPUs (AMD EPYC).", "a search for a fragment's poses among spectators with the learned potential PET-MAD (74 atoms): 216 s on 16 vCPUs (AMD EPYC).", "rev-vdW-DF2 search for a saddle and its ends in our DFT code, with the learned potential PET-MAD choosing the steps (75 atoms): 566 s on 16 vCPUs (AMD EPYC).", "r²SCAN+rVV10 single point on a slab in our DFT code, with a search for lower electronic states, 2 runs (72 to 75 atoms): 122 to 129 s each on 16 vCPUs (AMD EPYC).", "optB88-vdW single point on a slab in our DFT code, with a search for lower electronic states, 2 runs (72 to 75 atoms): 36 to 46 s each on 16 vCPUs (AMD EPYC).", "RPBE single point on a slab in our DFT code, with a search for lower electronic states, 2 runs (72 to 75 atoms): 29 to 32 s each on 16 vCPUs (AMD EPYC).", "rev-vdW-DF2 force constants of an adsorbate by finite differences in our DFT code (75 atoms): 174 s on 16 vCPUs (AMD EPYC)."]}